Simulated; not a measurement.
{"formula": "C32H36Br2N4", "space_group": "P-1", "property": "effective masses", "method": {"name": "r²SCAN+rVV10 without spin–orbit coupling or phonons, as the bare bands' conductivity masses, averaged over each edge's carriers at 300 K", "program": "The DFT code and BoltzTraP2 26.3.1"}, "notes": ["A carrier's mass is the harmonic mean over directions.", "The distance to the next band is the least at one k-point, among the states within 0.1 eV of the edge.", "A density-of-states mass gives the effective density of states at 300 K, and can lie under the conductivity mass where a band isn't parabolic.", "Values are capped at 50 mₑ. A heavier mass is only rough, and the interpolation's noise can make it far too light.", "Coordinates of k are in the reciprocal axes of the conventional cell."], "caution": "The crystal's structure or ground state is in some doubt; see the notes after the results.", "values": {"electron_mass_mₑ": 3.0, "electron_masses_by_direction_mₑ": {"at 3° from a": 1.2, "at 13° from b": 8.0, "at 12° from the normal to the ab plane": 18}, "electron_density_of_states_mass_mₑ": 3.0, "effective_density_of_conduction_states_at_300_K_per_cm3": 1.3e+20, "conduction_bottom_at": "zone-boundary point k = (0.5, 0, 0)", "distance_to_the_next_conduction_band_eV": 1.14, "hole_mass_mₑ": 4.3, "hole_masses_by_direction_mₑ": {"at 16° from [1−10]": 2.7, "at 21° from [110]": 3.1, "normal to the ab plane": "over 50"}, "hole_density_of_states_mass_mₑ": 3.7, "effective_density_of_valence_states_at_300_K_per_cm3": 1.8e+20, "valence_top_at": "zone-boundary point k = (0, 0.5, 0)", "distance_to_the_next_valence_band_eV": 0.14}, "structure": {"cell": {"a": 5.19, "b": 10.454, "c": 12.898, "alpha": 72.72, "beta": 83.3, "gamma": 81.1}, "sites": [["C", "2i", 0.0302, 0.0906, 0.2368], ["C", "2i", 0.0539, 0.2982, 0.6306], ["C", "2i", 0.0688, 0.2393, 0.5422], ["C", "2i", 0.0656, 0.1232, 0.3357], ["C", "2i", 0.099, 0.705, 0.9192], ["C", "2i", 0.1037, 0.778, 0.628], ["C", "2i", 0.1032, 0.7273, 0.5402], ["C", "2i", 0.1191, 0.5513, 0.2492], ["C", "2i", 0.1528, 0.5942, 0.3492], ["C", "2i", 0.1591, 0.2823, 0.013], ["C", "2i", 0.1692, 0.8411, 0.8428], ["C", "2i", 0.2278, 0.9892, 0.2316], ["C", "2i", 0.2584, 0.2322, 0.6931], ["C", "2i", 0.3431, 0.4478, 0.2281], ["C", "2i", 0.3795, 0.9616, 0.3245], ["C", "2i", 0.3996, 0.1335, 0.6447], ["H", "2i", 0.0667, 0.4903, 0.7401], ["H", "2i", 0.0915, 0.6361, 0.8703], ["H", "2i", 0.1064, 0.6404, 0.1785], ["H", "2i", 0.1533, 0.2167, 0.9615], ["H", "2i", 0.1606, 0.5054, 0.421], ["H", "2i", 0.1909, 0.9084, 0.8912], ["H", "2i", 0.2037, 0.3808, 0.9605], ["H", "2i", 0.2627, 0.6489, 0.5333], ["H", "2i", 0.2582, 0.6597, 0.9728], ["H", "2i", 0.2638, 0.7325, 0.6792], ["H", "2i", 0.303, 0.2486, 0.7673], ["H", "2i", 0.3206, 0.238, 0.0651], ["H", "2i", 0.3232, 0.4201, 0.1544], ["H", "2i", 0.3442, 0.6305, 0.34], ["H", "2i", 0.3596, 0.8246, 0.7991], ["H", "2i", 0.3267, 0.0844, 0.499], ["H", "2i", 0.3507, 0.3555, 0.2961], ["H", "2i", 0.47, 0.5121, 0.7819], ["N", "2i", 0.2803, 0.1423, 0.554], ["N", "2i", 0.2772, 0.0453, 0.3852], ["Br", "2i", 0.29, 0.9066, 0.1186]], "relaxed_in": "r²SCAN+rVV10", "starting_structure": "a measured one from the Crystallography Open Database"}, "ground_state": {"method": "r²SCAN+rVV10", "program": "dft", "energy_above_hull_meV_per_atom": 172, "magnetic_order": "none"}, "notes_on_the_results": {"notes": ["Holes, whose edge lies at the zone-boundary point k = (0, 0.5, 0): 2.71 mₑ at 16° from [1−10], 3.15 at 21° from [110] and 61 normal to the ab plane, with a harmonic mean of 4.27. Their density-of-states mass, with all bands and valleys, is 3.72 mₑ. At the edge's own wavevector, the next band lies 0.28 eV lower. Among the states within 0.1 eV of the edge, that vertical distance falls to about 0.14 eV.", "The remaining notes are on the crystal's structure and ground state.", "In our tests on crystals of molecules, so narrow a gap in r²SCAN+rVV10 was typically 25 to 40% narrower than HSE06's, which may itself be too narrow."], "on_the_method": {"known_error": "We have no test on crystals of molecules or on bands as narrow as its electrons' and holes', whose masses depend strongly on the functional, and whose real carriers often hop as small polarons."}}, "run_times": {"this_property": ["r²SCAN+rVV10 single point with band energies, 5 runs (74 atoms, 16 k-points): from 25 s (bands at 50 k-points) to 86 s (bands at 320 k-points) on 16 vCPUs (Intel Xeon), summing to 4.5 min.", "BoltzTraP2, band interpolation and Boltzmann transport (74 atoms, 3 bands, 483 irreducible k-points): 6 s on 4 vCPUs (AMD EPYC).", "Together these used 72 vCPU-minutes."]}}